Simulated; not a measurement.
{"formula": "TmNi4P2", "space_group": "P4_2/mnm", "property": "electric field gradients and quadrupole couplings", "method": {"name": "r²SCAN", "program": "our DFT code", "known_error": "In our tests on 74 crystals, 83 quadrupole couplings of various elements lay typically 10% from the measured ones, and within 25% four times in five, though small ones can be far off."}, "notes": ["The gradients are for atoms at rest. Vzz is the tensor's principal value of largest size. A coupling is the size of eQVzz/h, for the isotope's tabulated quadrupole moment Q (Stone, IAEA, INDC(NDS)-0833, 2021).", "The gradient at Ni is less sure than the known error says. In our repeats of gradients over 0.3 × 10²¹ V/m² that passed our other checks, our DFT code's and VASP's sizes differed by over a quarter at 17 of 48 sites of Ni and 12 of 44 of Ir, against 4% of all others.", "In our tests on five metals of lanthanides with 4f in the core, each relaxed in both codes, our DFT code's and VASP's gradients at atoms other than the lanthanide and Pt differed by up to a quarter, and small ones and their asymmetries by more.", "Any hyperfine field from the 4f moments of Tm is left out.", "The remaining notes are on the crystal's structure and ground state.", "Tm is calculated as trivalent, with its 4f electrons held in the core, so their moment and levels are left out. Its PAW file is pslibrary's, regenerated with an added f projector that was set by agreement with VASP."], "caution": "Some of these results are doubtful; see the notes after them.", "values": {"sites": {"Tm": {"Vzz_1e21_V_per_m2": null}, "Ni": {"Vzz_1e21_V_per_m2": -1.52, "asymmetry": 0.28, "Vzz_axis": "at right angles to c", "isotope": "61Ni", "quadrupole_coupling_size_MHz": 5.95, "highest_NQR_line_MHz": 3.01}, "P": {"Vzz_1e21_V_per_m2": 2.05, "asymmetry": 0.61}}}, "structure": {"cell": {"a": 7.014, "c": 3.551}, "sites": [["Tm", "2a", 0, 0, 0], ["Ni", "8i", 0.1651, 0.5832, 0], ["P", "4f", 0.2795, 0.2795, 0]], "relaxed_in": "r²SCAN", "starting_structure": "a calculated one from the Materials Project"}, "ground_state": {"method": "r²SCAN", "program": "our DFT code", "energy_above_hull_meV_per_atom": 0, "magnetic_order_without_4f_moments": "none"}, "notes_on_the_results": {"notes": ["In 10²¹ V/m², Vzz comes out as −7.62 (asymmetry 0.36) at Tm. That isn't given as a value, since the 4f electrons are frozen as a round shell, which leaves out their own gradient.", "By Löwdin's projections, Ni's d orbitals hold 8.88 electrons, and dxy + dx²−y² − (dxz + dyz)/2 − dz² is −0.09, with z along the axis of Vzz. These counts move charge from anions to cations, so they compare only between sites with like neighbours, and to about 0.03 electron. A positive imbalance makes Vzz more positive, but uneven p orbitals, which aren't counted, often outweigh it.", "At P, a coarser mesh of k-points may change the gradient by up to a quarter, or by 0.04 × 10²¹ V/m² where it is small."]}, "run_times": {"this_property": ["Our DFT code, r²SCAN single point with electric field gradients (14 atoms, 1,078 k-points): 15 s on 16 vCPUs (AMD EPYC).", "Our DFT code, r²SCAN single point with electric field gradients (14 atoms, 504 k-points): 28 s on 4 vCPUs (AMD EPYC).", "Our DFT code, r²SCAN single point (14 atoms, 504 k-points): 45 s on 4 vCPUs (AMD EPYC).", "Together these used 8.9 vCPU-minutes."]}}